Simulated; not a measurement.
{"series": "Scattering at the faces of Al (fcc), with one adsorbed N in the cell", "what_changes": "the face", "about": "These values are gathered from the members' own records, and the series may have further members that aren't given here. A pair of members is compared in the methods that have both. The methods disagree on it if two put it in opposite orders, each by more than any stated margin, and it's otherwise too close to tell if one is within that margin. Signs are counted likewise. A percentage is null where the mean size is within the margin. Agreement between methods doesn't show that they're right.", "quantities": [{"quantity": "the defect's cross-section, in Å²", "methods_and_checks": ["Plane-wave PAW DFT in the DFT code gave the probabilities with which the face reflects each Bloch state at the Fermi level of a half-infinite crystal into each other one. Boltzmann's equation then gave what that costs a current along the face, with the crystal's own band velocities and one mean free path for all states. Nothing is fitted. Structures were relaxed in r²SCAN (with rVV10 under a sheet), in cells about 1 nm wide, but for steps and ordered layers. A learned potential first relaxed any defects and roughness, and annealed or melted any cover that was laid at random, which may have ordered. All methods share those structures. Faces and their endings were chosen by their geometry, and not by their energies. drift_lost is 0 for a face that keeps every electron's velocity along it, and 1 for a diffuse one, and it passes 1 where electrons are turned back. One minus it is the specularity that gives a thick film the same resistivity under Fuchs' boundary condition on this crystal's own Fermi surface. That isn't the one that the free-electron formula would fit, nor the share that keeps its wavevector. The added resistivity times the thickness is for one such face on a film that is much thicker than the mean free path, and doesn't depend on that path. Both are means over the current's directions in the face, unless one is named. A point defect's cross-section is the rise in drift_lost over the flat bare face's, times the area for each defect. The atoms are frozen. Left out are roughness on scales beyond the cell, any conduction by surface states or by a covering layer itself, collisions while an electron lingers at the face, and a thin film's own quantised bands. This method missed its lab check. The main method differed from 14 measured rises in resistivity of thin single-crystal films, of 6 elemental metals, by a factor of 1.8 on average (all too low), with a guessed roughness or cover and the other face diffuse. In the one magnet it was over fourfold too low. It differed from 12 measured effects of covering or roughening a face by a factor of 2.0 on average, and on differences between one metal's covers did hardly better than predicting none. Nearly all of those measurements are from one laboratory. No compound has a firm check. Earlier calculations of scattering at faces missed too. For adsorbates in eight small cells, a cutoff of 570 eV, a thicker slab and a denser self-consistent mesh each moved drift_lost by at most 1.5%, four times the summed k-points by at most 3% (but one bare face's by 7%), and a deeper and finer relaxation by at most 6%. Cells 1.5 times as wide moved it by at most 3% for four rough faces and by +13% for an oxidised one, and raised four lone adsorbates' cross-sections by 0 to 23%. A smearing of 0.2 eV can itself change a face's reflections. Quantum wave packets, in tight-binding models fitted to DFT, were run on wide unrelaxed films 4 to 10 nm thick, with a lifetime of 15 fs. Their rise over the bulk's resistivity was the following multiple of this model's for the same finite film: 1.07 to 1.4 for rough Cu(111) and Cu(100), 1.4 to 1.6 for rough Rh(111), 1.6 to 2.4 for rough Mo(100), 0.8 to 0.9 for flat Cu(111), 1.2 to 1.3 for flat Rh(111), and 1.6 to 1.9 for flat Mo(100). On flat Cu(100) they gave a rise of 2 to 4%, where this model gives under 0.5%."], "members": [{"member": "Al(111)", "note": "It has one in each 111 Å².", "r²SCAN": 23.6, "PBEsol": 20.0, "LAK": 25.1}, {"member": "Al(100)", "note": "It has one in each 128 Å².", "r²SCAN": 53.1, "PBEsol": 51.3, "LAK": 56.2}], "agreement": {"margin": 1.5, "all methods": {"on_each_member's_sign": {"agree": 2, "disagree": 0}, "on_each_pair's_order": {"agree": 1, "disagree": 0}}, "PBEsol against r²SCAN": {"on_each_member's_sign": {"agree": 2, "disagree": 0}, "on_each_pair's_order": {"agree": 1, "disagree": 0}, "mean_difference": -2.7, "mean_absolute_difference_as_percent_of_the_mean_size": 7.0, "mean_absolute_difference_in_changes_between_members_as_percent_of_their_mean_size": 6.1}, "LAK against r²SCAN": {"on_each_member's_sign": {"agree": 2, "disagree": 0}, "on_each_pair's_order": {"agree": 1, "disagree": 0}, "mean_difference": 2.3, "mean_absolute_difference_as_percent_of_the_mean_size": 6.0, "mean_absolute_difference_in_changes_between_members_as_percent_of_their_mean_size": 5.4}}}, {"quantity": "the rise in resistivity times thickness for one defect on each nm², in µΩ cm nm", "methods_and_checks": ["Plane-wave PAW DFT in the DFT code gave the probabilities with which the face reflects each Bloch state at the Fermi level of a half-infinite crystal into each other one. Boltzmann's equation then gave what that costs a current along the face, with the crystal's own band velocities and one mean free path for all states. Nothing is fitted. Structures were relaxed in r²SCAN (with rVV10 under a sheet), in cells about 1 nm wide, but for steps and ordered layers. A learned potential first relaxed any defects and roughness, and annealed or melted any cover that was laid at random, which may have ordered. All methods share those structures. Faces and their endings were chosen by their geometry, and not by their energies. drift_lost is 0 for a face that keeps every electron's velocity along it, and 1 for a diffuse one, and it passes 1 where electrons are turned back. One minus it is the specularity that gives a thick film the same resistivity under Fuchs' boundary condition on this crystal's own Fermi surface. That isn't the one that the free-electron formula would fit, nor the share that keeps its wavevector. The added resistivity times the thickness is for one such face on a film that is much thicker than the mean free path, and doesn't depend on that path. Both are means over the current's directions in the face, unless one is named. A point defect's cross-section is the rise in drift_lost over the flat bare face's, times the area for each defect. The atoms are frozen. Left out are roughness on scales beyond the cell, any conduction by surface states or by a covering layer itself, collisions while an electron lingers at the face, and a thin film's own quantised bands. This method missed its lab check. The main method differed from 14 measured rises in resistivity of thin single-crystal films, of 6 elemental metals, by a factor of 1.8 on average (all too low), with a guessed roughness or cover and the other face diffuse. In the one magnet it was over fourfold too low. It differed from 12 measured effects of covering or roughening a face by a factor of 2.0 on average, and on differences between one metal's covers did hardly better than predicting none. Nearly all of those measurements are from one laboratory. No compound has a firm check. Earlier calculations of scattering at faces missed too. For adsorbates in eight small cells, a cutoff of 570 eV, a thicker slab and a denser self-consistent mesh each moved drift_lost by at most 1.5%, four times the summed k-points by at most 3% (but one bare face's by 7%), and a deeper and finer relaxation by at most 6%. Cells 1.5 times as wide moved it by at most 3% for four rough faces and by +13% for an oxidised one, and raised four lone adsorbates' cross-sections by 0 to 23%. A smearing of 0.2 eV can itself change a face's reflections. Quantum wave packets, in tight-binding models fitted to DFT, were run on wide unrelaxed films 4 to 10 nm thick, with a lifetime of 15 fs. Their rise over the bulk's resistivity was the following multiple of this model's for the same finite film: 1.07 to 1.4 for rough Cu(111) and Cu(100), 1.4 to 1.6 for rough Rh(111), 1.6 to 2.4 for rough Mo(100), 0.8 to 0.9 for flat Cu(111), 1.2 to 1.3 for flat Rh(111), and 1.6 to 1.9 for flat Mo(100). On flat Cu(100) they gave a rise of 2 to 4%, where this model gives under 0.5%."], "members": [{"member": "Al(111)", "note": "It has one in each 111 Å².", "r²SCAN": 2.24, "PBEsol": 1.78, "LAK": 2.42}, {"member": "Al(100)", "note": "It has one in each 128 Å².", "r²SCAN": 6.0, "PBEsol": 5.43, "LAK": 6.51}], "agreement": {"margin": 0.2, "all methods": {"on_each_member's_sign": {"agree": 2, "disagree": 0}, "on_each_pair's_order": {"agree": 1, "disagree": 0}}, "PBEsol against r²SCAN": {"on_each_member's_sign": {"agree": 2, "disagree": 0}, "on_each_pair's_order": {"agree": 1, "disagree": 0}, "mean_difference": -0.515, "mean_absolute_difference_as_percent_of_the_mean_size": 12.5, "mean_absolute_difference_in_changes_between_members_as_percent_of_their_mean_size": 2.9}, "LAK against r²SCAN": {"on_each_member's_sign": {"agree": 2, "disagree": 0}, "on_each_pair's_order": {"agree": 1, "disagree": 0}, "mean_difference": 0.345, "mean_absolute_difference_as_percent_of_the_mean_size": 8.4, "mean_absolute_difference_in_changes_between_members_as_percent_of_their_mean_size": 8.8}}}]}